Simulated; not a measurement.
{"material": "amorphous SiO₂/largely crystalline HfO₂ with an oxide layer of 75% Pm and 25% Ce", "family": "dipole layers between amorphous silica and largely crystalline hafnia", "design": {"dopant": "Ce", "codopant": "Pm", "share": 75}, "added_cations_1e14_per_cm2": {"Ce": 1.81, "Pm": 5.44}, "method": "Learned potentials made this structure. NEP89 quenched the two films, and PET-MAD relaxed them, and then, with every mass set to 25 u, melted the middle of the stack at 5000 K, held it at 3200 K for 4.5 ps, cooled it to 1400 K in 9 ps and then to 100 K, and relaxed it. r²SCAN in our DFT code at 500 eV (PAW, Γ point, dipole correction) then relaxed it for up to 12 steps, towards 0.12 eV/Å. Atoms tagged 0 stayed where the potentials put them, and those tagged 2 moved as one body. The undoped stacks' and crystalline oxides' values were calculated beforehand in our DFT code, with the same PAW files. A threshold shift is the vacuum step of a blank, which is the same stack with a layer of HfO₂, less this stack's. The learned potential is poor for open 4f shells, so it melted La in place of Pm, and only the DFT relaxation tells the two apart. There Pm is trivalent, with its 4f electrons held in the core, so their levels are left out of the gap.", "check_against_measurements": "This method missed its check: for six elements, differences between mean shifts were 0.32 V off, where 0.25 was allowed and predicting no change gives 0.44. That supports a large change's direction, and not its size. The other quantities are unchecked. No measured shift was compared for Ce. No measured shift was compared for Pm.", "limits": "There is no silicon channel, gate metal or fixed charge, and the layer was put at the interface by hand. The potentials have no explicit long-range electrostatics. PET-MAD's energies favour large dipoles more than r²SCAN's do, so it probably exaggerates differences between layers. The slab's free faces can set its gap. The melt's height is fixed by an assumed volume for each oxide, which the added thickness mostly repeats.", "note": "This is one small glass. Its step scatters from glass to glass by 0.6 to 1.2 V, depending on the layer, so only the mean of many is a prediction. A state's shares are as our DFT code divides it among the atoms, and another division would give other shares.", "caution": "Some of these results are doubtful; see the notes after them.", "zero_of_the_shifts": "The blank only adds HfO₂ to HfO₂, which should shift nothing, yet its vacuum step lies 0.26 ± 0.05 V from that of the stack with no layer, for an unknown cause. So the zero of these shifts is unsure by about that much, and those from the blank were mostly more negative than the measured ones.", "threshold_shift_of_all_cells_V": {"mean": -0.546, "standard_error": 0.064, "cells": 127, "mean_from_the_stack_with_no_layer": -0.279}, "r2SCAN": {"vacuum_step_hafnia_less_silica_eV": -0.026, "slab_gap_eV": 1.099, "highest_filled_state_shares": {"O": 0.95, "Si": 0.01, "Hf": 0.01, "Pm": 0.03, "Ce": 0.0}, "lowest_empty_state_shares": {"O": 0.03, "Si": 0.0, "Hf": 0.0, "Pm": 0.0, "Ce": 0.97}, "threshold_shift_V": -1.269, "largest_force_left_eV_per_angstrom": 0.069, "dopants": {"Ce": {"effective_coordination_number": 3.04, "oxygen_bond_angstrom": 2.077, "share_of_its_oxygens_on_Si": 0.17, "share_of_its_oxygens_on_Hf": 0.33}, "Pm": {"effective_coordination_number": 5.3, "oxygen_bond_angstrom": 2.363, "share_of_its_oxygens_on_Si": 0.32, "share_of_its_oxygens_on_Hf": 0.5}}, "Si_O_Si_bridges": 44, "oxygens_on_one_Si": 8, "O_O_bonds": 0}, "structure_from_the_learned_potentials": {"cell_angstrom": [10.5, 10.5, 29.0], "elements": "O O Si O O O O Si O O O Si O O O Si O Si Si O O O O O O O Si O Si Si O O O Si O O Si O Si O Si O O O O Si O O Si O Si O O O O Si O O Si O O Si Si O O Si Si O Si Si O O O O Hf O O O O O O O O O Hf Hf O Hf Hf O O Hf O Hf O O O Hf O Hf Hf O O O O O O Hf Hf O O O Hf Hf O O Hf O Hf O O Hf O O O Hf O O O O Hf Hf O Hf O O O Hf O O O O Hf Hf O Pm Pm O O Ce Ce O Pm O O Pm O O O O Pm O O O Pm", "tags": "100010011000011001001011001001101010111110011001111100111000010011110011221211122212221211122112112121212221221112121211222212211112221121112121111111111111111111111", "positions_angstrom": [[9.674, 9.097, 11.827], [10.329, 9.98, 5.312], [3.38, 1.358, 6.016], [6.757, 5.049, 8.209], [8.816, 9.674, 9.033], [6.169, 8.656, 5.512], [4.841, 9.188, 7.694], [2.19, 8.736, 10.525], [9.758, 2.775, 16.144], [3.032, 5.545, 5.087], [8.821, 7.913, 5.388], [7.364, 7.682, 6.056], [7.902, 3.769, 6.24], [7.775, 7.682, 10.422], [2.728, 2.54, 10.026], [0.332, 0.782, 6.131], [10.494, 8.426, 7.421], [3.935, 2.221, 9.024], [10.331, 9.633, 8.51], [9.469, 2.91, 8.236], [9.194, 4.569, 10.364], [4.723, 3.605, 8.836], [6.052, 4.96, 10.814], [4.881, 0.971, 9.576], [10.488, 4.592, 6.532], [1.016, 7.548, 5.122], [0.066, 5.459, 10.325], [3.54, 8.05, 5.75], [9.413, 3.357, 6.676], [2.336, 6.028, 11.94], [10.131, 7.007, 10.288], [0.295, 0.471, 7.734], [3.249, 4.677, 11.702], [10.304, 8.426, 5.79], [2.414, 7.136, 10.696], [1.853, 0.997, 5.695], [0.432, 9.626, 12.725], [2.605, 6.814, 13.292], [2.903, 3.082, 11.58], [9.689, 3.067, 13.467], [10.461, 2.198, 12.345], [9.912, 2.078, 5.808], [6.963, 6.157, 5.752], [7.266, 2.909, 9.736], [0.902, 4.894, 9.056], [3.625, 4.202, 5.853], [1.872, 6.428, 7.253], [1.005, 9.304, 9.578], [7.589, 8.594, 9.105], [3.627, 9.292, 10.019], [6.16, 4.18, 9.456], [0.12, 0.708, 12.972], [3.558, 1.579, 7.622], [3.666, 2.724, 5.164], [6.827, 2.474, 13.183], [4.846, 9.865, 9.16], [1.451, 2.755, 12.198], [4.324, 0.111, 5.548], [2.386, 6.914, 5.769], [5.187, 4.408, 6.221], [7.48, 7.823, 7.655], [9.088, 7.639, 11.393], [4.714, 9.126, 6.093], [2.556, 3.998, 7.077], [0.556, 8.959, 14.167], [9.675, 3.905, 14.93], [8.899, 3.07, 9.767], [4.08, 2.204, 12.229], [6.7, 4.818, 6.598], [1.29, 4.928, 7.489], [8.748, 6.849, 12.733], [9.612, 2.12, 10.913], [6.311, 5.618, 23.848], [1.061, 8.372, 22.088], [9.802, 3.209, 18.387], [1.053, 5.645, 21.896], [9.848, 8.346, 16.412], [4.491, 4.581, 18.315], [9.809, 6.962, 19.96], [4.565, 8.374, 22.076], [4.564, 0.399, 21.891], [6.312, 0.368, 23.844], [7.994, 7.178, 18.131], [2.809, 5.62, 23.842], [9.814, 9.492, 22.385], [8.059, 1.655, 23.481], [2.769, 4.496, 20.259], [8.06, 6.904, 23.478], [1.032, 0.611, 19.759], [2.742, 1.781, 20.134], [0.302, 4.995, 15.014], [4.561, 1.657, 23.475], [4.56, 3.123, 22.086], [4.535, 0.624, 19.78], [6.312, 4.485, 20.219], [9.811, 8.057, 23.913], [8.097, 9.722, 18.27], [9.748, 8.378, 18.511], [6.309, 8.06, 23.9], [4.548, 5.956, 19.799], [4.561, 6.909, 23.47], [8.053, 4.45, 18.253], [6.309, 2.809, 23.909], [7.963, 1.937, 18.069], [1.057, 3.12, 22.085], [9.808, 5.615, 23.848], [8.067, 8.369, 22.088], [2.878, 8.519, 18.36], [9.806, 4.239, 22.378], [9.808, 2.807, 23.906], [9.799, 1.773, 19.837], [9.82, 4.446, 20.159], [8.049, 5.828, 19.743], [2.808, 4.24, 22.378], [9.81, 9.732, 20.231], [2.814, 8.059, 23.899], [6.324, 8.51, 18.501], [9.814, 0.367, 23.857], [8.055, 0.605, 19.739], [2.752, 9.747, 20.12], [2.808, 2.808, 23.905], [2.814, 9.492, 22.374], [8.066, 0.393, 21.9], [4.562, 5.644, 21.893], [6.317, 7.018, 19.982], [1.059, 1.656, 23.477], [2.815, 0.368, 23.842], [6.314, 1.716, 20.016], [2.615, 8.889, 16.3], [6.336, 9.73, 20.219], [6.26, 3.17, 18.571], [6.311, 4.241, 22.38], [8.057, 3.116, 22.085], [1.058, 6.906, 23.477], [1.175, 1.937, 18.089], [6.323, 8.467, 16.316], [8.058, 5.644, 21.896], [1.07, 5.87, 19.718], [6.034, 3.349, 16.53], [3.77, 6.349, 15.659], [1.056, 0.397, 21.896], [1.101, 7.224, 18.104], [6.318, 9.492, 22.374], [2.782, 3.189, 18.698], [0.846, 5.348, 11.726], [7.432, 1.984, 15.511], [7.175, 5.119, 12.815], [1.079, 4.461, 18.226], [1.862, 9.433, 11.958], [8.031, 8.404, 15.095], [5.906, 1.057, 12.12], [8.606, 10.386, 15.15], [5.73, 5.678, 16.363], [0.891, 9.79, 18.204], [4.454, 2.055, 18.312], [0.425, 10.465, 16.007], [8.13, 4.417, 14.936], [2.811, 7.028, 19.913], [6.327, 9.473, 9.654], [4.6, 9.778, 18.292], [1.39, 6.828, 15.579], [4.618, 7.272, 18.145], [5.736, 10.104, 13.468], [6.301, 6.768, 14.244], [4.32, 8.24, 14.552]]}, "structure_after_r2SCAN": {"cell_angstrom": [10.5, 10.5, 29.0], "elements": "O O Si O O O O Si O O O Si O O O Si O Si Si O O O O O O O Si O Si Si O O O Si O O Si O Si O Si O O O O Si O O Si O Si O O O O Si O O Si O O Si Si O O Si Si O Si Si O O O O Hf O O O O O O O O O Hf Hf O Hf Hf O O Hf O Hf O O O Hf O Hf Hf O O O O O O Hf Hf O O O Hf Hf O O Hf O Hf O O Hf O O O Hf O O O O Hf Hf O Hf O O O Hf O O O O Hf Hf O Pm Pm O O Ce Ce O Pm O O Pm O O O O Pm O O O Pm", "tags": "100010011000011001001011001001101010111110011001111100111000010011110011221211122212221211122112112121212221221112121211222212211112221121112121111111111111111111111", "positions_angstrom": [[9.669, 8.844, 11.746], [10.329, 9.98, 5.312], [3.38, 1.358, 6.016], [6.757, 5.049, 8.209], [8.822, 9.66, 9.038], [6.169, 8.656, 5.512], [4.841, 9.188, 7.694], [2.201, 8.657, 10.468], [9.539, 2.256, 15.88], [3.032, 5.545, 5.087], [8.821, 7.913, 5.388], [7.364, 7.682, 6.056], [7.902, 3.769, 6.24], [7.624, 7.695, 10.406], [2.646, 2.517, 9.948], [0.332, 0.782, 6.131], [10.494, 8.426, 7.421], [3.91, 2.238, 9.019], [10.331, 9.633, 8.51], [9.469, 2.91, 8.236], [9.181, 4.331, 10.446], [4.723, 3.605, 8.836], [6.074, 4.84, 10.827], [4.797, 0.968, 9.611], [10.488, 4.592, 6.532], [1.016, 7.548, 5.122], [-0.04, 5.325, 10.291], [3.54, 8.05, 5.75], [9.413, 3.357, 6.676], [2.265, 5.963, 11.808], [9.892, 6.817, 10.148], [0.295, 0.471, 7.734], [3.111, 4.571, 11.622], [10.304, 8.426, 5.79], [2.389, 7.045, 10.545], [1.853, 0.997, 5.695], [0.394, 9.418, 12.643], [2.5, 6.778, 13.141], [2.689, 2.993, 11.522], [9.395, 2.757, 13.255], [10.287, 1.95, 12.185], [9.912, 2.078, 5.808], [6.963, 6.157, 5.752], [7.212, 2.818, 9.594], [0.87, 4.839, 9.044], [3.625, 4.202, 5.853], [1.872, 6.428, 7.253], [1.028, 9.27, 9.541], [7.567, 8.617, 9.093], [3.668, 9.233, 10.042], [6.174, 4.131, 9.434], [0.075, 0.501, 12.848], [3.558, 1.579, 7.622], [3.666, 2.724, 5.164], [6.556, 2.078, 13.068], [4.835, 9.877, 9.149], [1.178, 2.717, 12.005], [4.324, 0.111, 5.548], [2.386, 6.914, 5.769], [5.187, 4.408, 6.221], [7.48, 7.823, 7.655], [8.936, 7.456, 11.331], [4.714, 9.126, 6.093], [2.556, 3.998, 7.077], [0.484, 8.719, 14.06], [9.506, 3.493, 14.77], [8.829, 2.906, 9.726], [3.74, 2.048, 12.279], [6.7, 4.818, 6.598], [1.29, 4.928, 7.489], [8.528, 6.644, 12.647], [9.477, 1.805, 10.749], [5.918, 4.887, 23.522], [0.668, 7.641, 21.762], [9.418, 2.534, 18.128], [0.659, 4.914, 21.57], [9.523, 7.771, 16.082], [4.086, 3.869, 17.968], [9.444, 6.238, 19.631], [4.172, 7.643, 21.75], [4.17, -0.332, 21.565], [5.918, -0.363, 23.518], [7.617, 6.485, 17.811], [2.415, 4.889, 23.516], [9.42, 8.761, 22.059], [7.666, 0.924, 23.155], [2.407, 3.775, 19.927], [7.667, 6.173, 23.152], [0.654, -0.105, 19.466], [2.355, 1.075, 19.8], [0.19, 4.508, 14.84], [4.168, 0.926, 23.149], [4.166, 2.392, 21.76], [4.159, -0.065, 19.469], [5.899, 3.764, 19.868], [9.418, 7.326, 23.587], [7.734, 9.011, 17.924], [9.391, 7.664, 18.213], [5.916, 7.328, 23.574], [4.169, 5.212, 19.492], [4.167, 6.178, 23.144], [7.688, 3.74, 17.956], [5.915, 2.078, 23.583], [7.602, 1.245, 17.696], [0.664, 2.389, 21.759], [9.415, 4.884, 23.522], [7.674, 7.638, 21.762], [2.503, 7.811, 18.105], [9.413, 3.508, 22.052], [9.414, 2.076, 23.58], [9.419, 1.053, 19.52], [9.427, 3.736, 19.859], [7.667, 5.12, 19.43], [2.414, 3.509, 22.052], [9.408, 9.004, 19.904], [2.421, 7.328, 23.573], [5.952, 7.795, 18.264], [9.421, -0.364, 23.531], [7.677, -0.104, 19.401], [2.359, 9.034, 19.82], [2.415, 2.077, 23.579], [2.421, 8.761, 22.048], [7.673, -0.338, 21.574], [4.169, 4.913, 21.567], [5.947, 6.297, 19.71], [0.666, 0.925, 23.151], [2.422, -0.363, 23.516], [5.944, 1.01, 19.648], [2.33, 8.351, 16.093], [5.984, 9.033, 19.911], [5.861, 2.475, 18.209], [5.918, 3.51, 22.054], [7.664, 2.385, 21.759], [0.664, 6.175, 23.151], [0.803, 1.155, 17.721], [5.881, 7.918, 16.113], [7.665, 4.912, 21.57], [0.705, 5.152, 19.396], [5.679, 2.776, 16.179], [3.29, 5.813, 15.436], [0.663, -0.334, 21.57], [0.735, 6.506, 17.743], [5.924, 8.761, 22.048], [2.398, 2.465, 18.36], [0.741, 5.378, 11.694], [7.32, 1.64, 15.281], [7.094, 4.827, 12.823], [0.689, 3.702, 17.964], [1.855, 9.295, 11.916], [7.662, 8.009, 15.018], [5.423, 0.701, 12.211], [8.325, 9.979, 15.028], [5.174, 5.054, 16.104], [0.517, 9.053, 17.945], [4.072, 1.336, 17.962], [0.085, 9.985, 15.918], [7.972, 4.028, 14.845], [2.43, 6.306, 19.604], [6.342, 9.572, 9.597], [4.225, 9.046, 18.049], [1.083, 6.482, 15.224], [4.278, 6.542, 17.861], [5.356, 9.676, 13.519], [5.969, 6.214, 14.136], [4.053, 7.836, 14.571]]}, "notes_on_the_results": {"known_limit": "Where our DFT code holds a lanthanide's 4f shell in the core, it uses pslibrary's PAW files with an added f projector. That projector was set by agreement with VASP, so a repeat in VASP isn't wholly independent. "}, "run_times": ["melt and quench of 2 cells with the learned potential PET-MAD, 64 runs (165 atoms): 2,588 to 6,067 s each on 4 vCPUs (AMD EPYC, Intel Xeon).", "r²SCAN relaxation in our DFT code, 128 runs (165 atoms): 529 to 2,604 s each on 16 vCPUs (AMD EPYC, Intel Xeon).", "HSE06 single point in our DFT code, 4 runs (165 atoms): 817 to 1,322 s each on 16 vCPUs (AMD EPYC, Intel Xeon)."]}